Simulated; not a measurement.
{"film": "amorphous In–Ga–Zn oxide (In:Ga:Zn = 1:3:6)", "defect": "one added H", "series": "Added H atoms in amorphous In–Ga–Zn oxide (In:Ga:Zn = 1:3:6), from site to site", "method": "Plane-wave PAW DFT in our DFT code, at the one k-point (¼, ¼, ¼) and at the film's own fixed lattice. r²SCAN found the structures, with the middle of a smooth cutoff at 330 eV in the searches and then at 540 eV. HSE06, DD-PBE0 and HISS are single points at those structures, at 510 eV. DD-PBE0 has 1/ε∞ = 0.288 of exact exchange, by the film's calculated ε∞, and HISS is a double range-separated hybrid. An even number of electrons was relaxed without spin, and then tested for a lower magnetic state in r²SCAN, but in the hybrids only at saddles with a narrow gap. \"HSE06, relaxed\" is no single point, but has each structure converged again in HSE06. At each charge DFT relaxed starting structures about the site, and for a full shell that stayed there a learned potential proposed more. The lowest form at the site was taken, which needn't be the lowest in the cell. Where hops were searched, it then settled, step by step, into any lower minimum that it reaches with its electrons kept, either over less than 0.2 eV or, if that minimum is no hop away, by a way no higher than its lowest hop. Values are for the settled form unless they say otherwise. H was searched throughout one sphere, of radius 3.5 Å about an O, so its forms lie at different places. At +1 it's a hydroxyl. At −1 it was searched as H⁻ on metal, and separately as a hydroxyl beside two electrons that metals trap within 4.2 Å of the H, and a level takes the lower of those in each method unless it says otherwise. That second search mostly began by drawing two metals together as the O between them made way. It had no learned potential, hops or settling, so how fast its form arises is unknown, and charge 0 wasn't started from it. A hop moves an O or H by over 1.5 Å to another site, or changes what an H is bonded to. It keeps any trapped electrons at every minimum and saddle on its way, and in r²SCAN has a barrier back of at least 0.15 eV. Its barrier is r²SCAN's highest saddle over the start, with no zero-point energy or correction for images. Where it has several, those within 0.1 eV of that one were tested too, and some lower ones, as where its prefactor is large. Its rate adds the waiting time over any of them that lengthens the wait by a quarter or more in some method. An untested one may still be the slowest. A rate is along that one way, and counts no time in any minimum but the start. A hop's end may fall further. A single hop may be undone, so these aren't the activation energies of diffusion. Climbing-image nudged elastic bands (NEBs) ran towards the likeliest neighbouring minima. A saddle was sought at each hump, and any that converged was relaxed down both sides, until saddles, or NEBs with no hump, joined the two ends, or a few rounds had run. The lowest hops found are given, with each sort of end in turn. Rates are from harmonic transition-state theory with quantum modes and no thermal expansion, times Skodje and Truhlar's tunnelling factor for a parabolic barrier. A prefactor is one saddle's rate divided by exp(−barrier/kT), so it includes the zero-point energy, which the barrier leaves out. Every method's rate has r²SCAN's prefactor, in which any other mode within 15 cm⁻¹ of zero counts as 15. The modes are the whole cell's, at the lower cutoff. Structures and charges are r²SCAN's. In, Ga and Zn count as bonded to O within 2.65, 2.35 and 2.5 Å, and to H within 2.45, 2.2 and 2.25. A bond to O is broken or made if it passes that by 0.15 Å on both sides. Coordinates are in Å from the O, the vacant site, the H or the middle of two H.", "film's_making": "The film is modelled by 8 cubic, periodic and stoichiometric cells of 154 atoms, with no surface and no hydrogen of their own. A learned potential cooled each from a melt, at 10 K/ps from 1,900 to 700 K, at no pressure. r²SCAN relaxed the cells to zero pressure, though a cube keeps a shear stress of about 1 GPa, and aged them: it put a vacancy (neutral, and +2) or a proton at each O, or a hydride beside each metal atom, relaxed, undid that and relaxed again, and kept any form that was over 0.04 eV lower with no O–O or metal–metal bond. A wider search can still find lower ones. A sputtered or ALD film isn't made so, and its structure may differ.", "known_errors": "At 34 sites r²SCAN's search was repeated with twice the effort and another seed. Of their 50 lowest barriers, 37 stayed within 0.05 eV. The rest moved by a median of 24%, and three several-fold, mostly as the defect began in another form. At the full cutoff and with opposite finite differences, 12 hops' r²SCAN prefactors moved by 0.08 of a decade (root mean square; 20%), but the harmonic approximation itself wasn't tested. Converged again in cells eight times as large, in r²SCAN at the lower cutoff, 61 barriers moved by 0.10 eV (root mean square; 12% of their mean), and most where the defect rearranges the film widely. Nine more had saddles whose filled level lay over r²SCAN's conduction edge or within 0.3 eV of it, and at least four of those ionised. Even with their electrons kept at the defect, the nine fell by 25% on average (17% in HSE06 at those structures), and two by over 75%. At the same structures, 31 r²SCAN barriers differed in VASP by 0.05 eV (root mean square; 6%). Against the RPA at the same structures, 36 barriers of defects with H were on average 12% lower in r²SCAN, and 7 to 8% in HSE06 and DD-PBE0, while HISS's scattered by 12%. For 24 of bare vacancies, the root mean square difference was 5% in HSE06 and DD-PBE0, 10% in r²SCAN and 14% in HISS. ", "lab_check": "We found no measurement of single hops in a film, or of H⁻'s, so only H⁺'s long-range diffusion was tested. For H⁺ in crystalline In₂O₃, HSE06's diffusivity at 450 °C was 6 times the measured one, within our bar of 30 times, but its activation energy was 44% (0.21 eV) too high, which misses our bar of 25%. In amorphous InGaZnO₄, HSE06's diffusivity (a geometric mean of eight cells) was off from four measured ones by a factor of 12 (from the logarithms' root mean square), within the bar of 30, being about 12 times too low at 100 °C and 19 times too high at 400. Its activation energy was 54% (0.44 eV) over the slope through those four, which misses the bar of 25%, and the other methods' were 46 to 68% over. The search was widened after the first comparison, in which HSE06 had a factor of 14 and 61%. The four are from one study, by way of a later paper's figure, of films rich in H whose ratio we took to be 1:1:1, and don't lie on one line: deuterium's slope up to 200 °C is 0.89 eV, and H's from 300 °C is 1.29. In crystalline ZnO, where we set no bar as measured slopes disagree, HSE06's diffusivity at 300 °C was about 85 times two measured ones, which traps may lower. Models of films' anneals and transistors' drift that were built on like calculations have missed their tests against measurements.", "cell": {"atoms": "In7 Ga21 Zn42 O84", "side_Å": 12.36, "film's_density_g/cm³": 5.44}, "site": "cell 5, site 100, an O that was chosen at random, apart from its cell's others", "charges": [{"charge": "+1", "start": {"hydrogen_is": "a hydroxyl", "hydrogen": [{"nearest_O_Å": 0.976, "next_O_Å": 1.94, "between_those_O_Å": 2.85, "nearest_O's_metals": "Ga at 1.96 Å (5 O), Zn at 2.00 Å (4 O)", "Bader_charge_e": 0.59}]}, "search": "14 relaxations at neighbouring places, 26 NEBs and 26 saddles, after pooling with another search in this cell", "hops": [{"hop": "the proton moves to another O", "saddles_on_the_way": 2, "H_moves_Å": [2.5], "film's_change": {"furthest_move": "Zn by 0.76 Å", "move_over_0.5_Å": "2 Zn", "bonds_broken": "1 Zn–O", "bonds_made": "2 Zn–O"}, "saddle": {"its_unstable_mode_moves_most": "H", "hydrogen": [{"nearest_O_Å": 1.165, "next_O_Å": 1.31, "between_those_O_Å": 2.46, "nearest_O's_metals": "Ga at 1.85 Å (4 O), Zn at 2.02 Å (4 O), Zn at 2.21 Å (5 O)", "Bader_charge_e": 0.62}], "atoms_within_3.5_Å_of_the_moving_H_xyz": "H 0.00 0.00 0.00; O -0.84 0.65 0.48; O 1.04 -0.46 -0.65; Zn -1.45 0.37 -1.63; Ga 0.25 2.01 1.10; Ga 2.12 -0.75 0.86; O -1.55 -1.59 -1.36; O 1.94 1.23 1.43; Ga 1.70 0.43 -2.17; O 1.04 -1.25 2.35; Zn -2.27 0.29 1.87; O 0.17 1.40 -2.72; O 0.84 3.15 -0.24; Zn -2.00 -2.63 0.26; Zn -0.08 -2.74 -2.03; O -0.24 -3.41 0.04", "imaginary_wavenumber_cm⁻¹": 784}, "end": {"hydrogen_is": "a hydroxyl", "hydrogen": [{"nearest_O_Å": 0.982, "next_O_Å": 1.9, "between_those_O_Å": 2.85, "nearest_O's_metals": "Ga at 1.92 Å (5 O), Ga at 1.92 Å (4 O)", "Bader_charge_e": 0.62}]}, "end_over_the_start_eV": {"r²SCAN": 0.46, "HSE06": 0.48, "DD-PBE0": 0.5, "HISS": 0.56, "HSE06, relaxed": 0.49}, "barrier_eV": {"r²SCAN": 0.94, "HSE06": 0.97, "DD-PBE0": 1.01, "HISS": 1.14, "HSE06, relaxed": 0.97}, "barrier's_range_across_methods": {"eV": 0.2, "percent_of_their_mean": 20}, "zero-point_change_eV": -0.14, "rates": {"100 °C": {"prefactor_THz": 170.0, "log10_of_the_rate_per_second": {"r²SCAN": 1.5, "HSE06": 1.1, "DD-PBE0": 0.6, "HISS": -1.2, "HSE06, relaxed": 1.1}, "range_in_decades": 2.7, "H's_rate_over_D's": 4.1}, "250 °C": {"prefactor_THz": 46.0, "log10_of_the_rate_per_second": {"r²SCAN": 4.6, "HSE06": 4.3, "DD-PBE0": 3.9, "HISS": 2.7, "HSE06, relaxed": 4.3}, "range_in_decades": 1.9, "H's_rate_over_D's": 2.8}, "400 °C": {"prefactor_THz": 23.0, "log10_of_the_rate_per_second": {"r²SCAN": 6.3, "HSE06": 6.1, "DD-PBE0": 5.8, "HISS": 4.8, "HSE06, relaxed": 6.1}, "range_in_decades": 1.5, "H's_rate_over_D's": 2.3}}}, {"hop": "the proton moves to another O", "saddles_on_the_way": 4, "at_the_highest": "a rearrangement on the way", "H_moves_Å": [3.15], "film's_change": {"furthest_move": "Zn by 2.15 Å", "move_over_0.5_Å": "3 Zn and 1 O", "bonds_broken": "4 Zn–O", "bonds_made": "5 Zn–O"}, "saddle": {"its_unstable_mode_moves_most": "H", "hydrogen": [{"nearest_O_Å": 0.975, "next_O_Å": 2.1, "between_those_O_Å": 2.75, "nearest_O's_metals": "Ga at 1.87 Å (4 O), Ga at 1.94 Å (4 O)", "Bader_charge_e": 0.62}], "atoms_within_3.5_Å_of_the_moving_H_xyz": "H 0.00 0.00 0.00; O -0.12 -0.23 0.94; O -1.62 0.44 -1.27; Ga -1.91 0.11 1.38; O 2.14 0.67 -0.79; Ga 0.30 -2.11 1.21; Zn -0.49 -0.08 -2.66; O 1.20 -2.40 -0.36; Zn -1.19 2.37 -0.97; Zn 2.09 -1.16 -1.53; Zn 1.01 1.91 1.94; O -0.57 2.73 0.92; Zn 3.19 -0.08 0.78; O -2.98 -1.33 1.03; O 0.91 -1.29 -3.05", "imaginary_wavenumber_cm⁻¹": 74}, "end": {"hydrogen_is": "a hydroxyl", "hydrogen": [{"nearest_O_Å": 0.973, "next_O_Å": 2.57, "between_those_O_Å": 3.01, "nearest_O's_metals": "Zn at 2.05 Å (4 O), In at 2.16 Å (6 O), Zn at 2.29 Å (5 O)", "Bader_charge_e": 0.58}]}, "end_over_the_start_eV": {"r²SCAN": 0.49, "HSE06": 0.5, "DD-PBE0": 0.49, "HISS": 0.51, "HSE06, relaxed": 0.5}, "barrier_eV": {"r²SCAN": 1.01, "HSE06": 1.06, "DD-PBE0": 1.07, "HISS": 1.13, "HSE06, relaxed": 1.06}, "barrier's_range_across_methods": {"eV": 0.13, "percent_of_their_mean": 12}, "zero-point_change_eV": -0.03, "other_saddles_that_slow_it": [{"over_r²SCAN's_highest_eV": {"r²SCAN": -0.01, "HSE06": -0.01, "DD-PBE0": 0.01, "HISS": 0.05}, "imaginary_wavenumber_cm⁻¹": 1000, "zero-point_change_eV": -0.15, "prefactor_THz": {"100 °C": 410.0, "250 °C": 130.0, "400 °C": 70.0}}], "rates": {"100 °C": {"prefactor_THz": 19.0, "log10_of_the_rate_per_second": {"r²SCAN": -0.3, "HSE06": -1.0, "DD-PBE0": -1.2, "HISS": -2.1, "HSE06, relaxed": -1.1}, "range_in_decades": 1.8, "H's_rate_over_D's": 1.1}, "250 °C": {"prefactor_THz": 18.0, "log10_of_the_rate_per_second": {"r²SCAN": 3.5, "HSE06": 3.1, "DD-PBE0": 2.9, "HISS": 2.2, "HSE06, relaxed": 3.0}, "range_in_decades": 1.3, "H's_rate_over_D's": 1.2}, "400 °C": {"prefactor_THz": 18.0, "log10_of_the_rate_per_second": {"r²SCAN": 5.6, "HSE06": 5.3, "DD-PBE0": 5.1, "HISS": 4.6, "HSE06, relaxed": 5.2}, "range_in_decades": 1.1, "H's_rate_over_D's": 1.3}}, "notes": ["Its rates, and H's over D's (in r²SCAN), count the other saddle given too, while the barrier and the prefactor beside them are those of r²SCAN's highest alone. A height over it is from single points at both saddles, as the search left them, with spin tested only at a narrow gap. Relaxed HSE06 takes HSE06's."]}, {"hop": "the proton moves to another O", "saddles_on_the_way": 1, "H_moves_Å": [3.18], "film's_change": {"furthest_move": "Zn by 1.44 Å", "move_over_0.5_Å": "2 Zn", "bonds_broken": "2 Zn–O", "bonds_made": "2 Zn–O"}, "saddle": {"its_unstable_mode_moves_most": "H", "hydrogen": [{"nearest_O_Å": 0.966, "next_O_Å": 2.22, "between_those_O_Å": 3.08, "nearest_O's_metals": "Ga at 1.84 Å (4 O), Zn at 1.96 Å (4 O)", "Bader_charge_e": 0.58}], "atoms_within_3.5_Å_of_the_moving_H_xyz": "H 0.00 0.00 0.00; O 0.15 0.45 0.84; Zn 0.16 -0.26 -2.10; O 0.01 -1.91 -1.13; O -1.51 0.78 -1.56; Zn -1.14 -0.19 2.16; Ga 1.69 1.42 1.12; Zn 0.30 -2.40 0.77; Zn -3.12 0.22 -0.43; O -1.44 -2.19 1.79; O 1.99 -1.90 1.73; O -2.82 0.54 1.53; Zn -1.54 2.64 -1.15; O 2.72 -1.40 -1.13; O 2.25 2.46 -0.30; O 1.71 0.71 -2.92; Zn -1.70 -2.28 -1.99", "imaginary_wavenumber_cm⁻¹": 440}, "end": {"hydrogen_is": "a hydroxyl", "hydrogen": [{"nearest_O_Å": 1.002, "next_O_Å": 1.66, "between_those_O_Å": 2.63, "nearest_O's_metals": "Ga at 1.85 Å (4 O), Zn at 1.99 Å (4 O)", "Bader_charge_e": 0.62}]}, "end_over_the_start_eV": {"r²SCAN": 0.83, "HSE06": 0.88, "DD-PBE0": 0.89, "HISS": 0.96, "HSE06, relaxed": 0.87}, "barrier_eV": {"r²SCAN": 1.19, "HSE06": 1.27, "DD-PBE0": 1.28, "HISS": 1.32, "HSE06, relaxed": 1.27}, "barrier's_range_across_methods": {"eV": 0.13, "percent_of_their_mean": 10}, "zero-point_change_eV": -0.04, "rates": {"100 °C": {"prefactor_THz": 55.0, "log10_of_the_rate_per_second": {"r²SCAN": -2.4, "HSE06": -3.4, "DD-PBE0": -3.5, "HISS": -4.1, "HSE06, relaxed": -3.4}, "range_in_decades": 1.7, "H's_rate_over_D's": 1.5}, "250 °C": {"prefactor_THz": 49.0, "log10_of_the_rate_per_second": {"r²SCAN": 2.2, "HSE06": 1.5, "DD-PBE0": 1.4, "HISS": 1.0, "HSE06, relaxed": 1.5}, "range_in_decades": 1.2, "H's_rate_over_D's": 1.4}, "400 °C": {"prefactor_THz": 47.0, "log10_of_the_rate_per_second": {"r²SCAN": 4.7, "HSE06": 4.2, "DD-PBE0": 4.1, "HISS": 3.8, "HSE06, relaxed": 4.2}, "range_in_decades": 1.0, "H's_rate_over_D's": 1.4}}}, {"hop": "the proton moves to another O", "saddles_on_the_way": 3, "H_moves_Å": [5.04], "film's_change": {"furthest_move": "Zn by 1.59 Å", "move_over_0.5_Å": "2 Zn", "bonds_broken": "2 Zn–O", "bonds_made": "4 Zn–O"}, "saddle": {"its_unstable_mode_moves_most": "H", "hydrogen": [{"nearest_O_Å": 0.962, "next_O_Å": 2.27, "between_those_O_Å": 3.16, "nearest_O's_metals": "Ga at 1.85 Å (4 O), Ga at 1.88 Å (4 O)", "Bader_charge_e": 0.58}], "atoms_within_3.5_Å_of_the_moving_H_xyz": "H 0.00 0.00 0.00; O -0.69 -0.60 -0.29; Zn 0.68 1.99 0.63; O 1.95 0.47 1.07; Ga -0.08 -2.37 -0.16; Ga -2.36 -0.06 -0.87; O 0.81 -2.21 1.43; O -0.90 2.61 -0.51; Zn 2.73 -0.23 -0.68; O 1.63 0.45 -2.36; Ga 1.71 -0.93 2.38; O -2.11 -0.13 2.39; O 0.16 2.13 2.47; O 0.79 -2.66 -1.75; O -1.97 0.34 -2.64; Ga -0.71 0.66 3.31", "imaginary_wavenumber_cm⁻¹": 460}, "end": {"hydrogen_is": "a hydroxyl", "hydrogen": [{"nearest_O_Å": 1.002, "next_O_Å": 1.63, "between_those_O_Å": 2.61, "nearest_O's_metals": "Ga at 1.93 Å (4 O), Ga at 1.94 Å (4 O)", "Bader_charge_e": 0.62}]}, "end_over_the_start_eV": {"r²SCAN": 0.33, "HSE06": 0.37, "DD-PBE0": 0.38, "HISS": 0.46, "HSE06, relaxed": 0.37}, "barrier_eV": {"r²SCAN": 1.39, "HSE06": 1.44, "DD-PBE0": 1.45, "HISS": 1.51, "HSE06, relaxed": 1.44}, "barrier's_range_across_methods": {"eV": 0.12, "percent_of_their_mean": 8}, "zero-point_change_eV": -0.06, "rates": {"100 °C": {"prefactor_THz": 230.0, "log10_of_the_rate_per_second": {"r²SCAN": -4.4, "HSE06": -5.1, "DD-PBE0": -5.2, "HISS": -6.0, "HSE06, relaxed": -5.1}, "range_in_decades": 1.6, "H's_rate_over_D's": 1.6}, "250 °C": {"prefactor_THz": 190.0, "log10_of_the_rate_per_second": {"r²SCAN": 0.9, "HSE06": 0.4, "DD-PBE0": 0.3, "HISS": -0.3, "HSE06, relaxed": 0.4}, "range_in_decades": 1.2, "H's_rate_over_D's": 1.4}, "400 °C": {"prefactor_THz": 180.0, "log10_of_the_rate_per_second": {"r²SCAN": 3.9, "HSE06": 3.5, "DD-PBE0": 3.4, "HISS": 3.0, "HSE06, relaxed": 3.4}, "range_in_decades": 0.9, "H's_rate_over_D's": 1.4}}}]}, {"charge": "−1", "start": {"hydrogen_is": "H on metal", "hydrogen": [{"nearest_O_Å": 2.296, "its_metals": "Zn at 1.57 Å (3 O), Zn at 1.84 Å (4 O)", "Bader_charge_e": -0.38}]}, "search": "22 relaxations at neighbouring places, 13 NEBs and 18 saddles", "ionising": "It can give electrons to the conduction band, as it becomes a hydroxyl. In r²SCAN the lowest such way found has its top 0.65 eV over the start. That is only an upper bound, and has no rate, since the band lies well over its true edge at this k-point. That way is lower than any hop that was found at this charge, so in r²SCAN it would probably ionise first.", "hops": [{"hop": "H moves among the metals", "saddles_on_the_way": 1, "H_moves_Å": [2.32], "film's_change": {"furthest_move": "O by 1.50 Å", "move_over_0.5_Å": "5 O and 3 Zn", "bonds_broken": "1 In–O and 4 Zn–O", "bonds_made": "1 Ga–O and 2 Zn–O"}, "saddle": {"its_unstable_mode_moves_most": "Zn", "hydrogen": [{"nearest_O_Å": 2.294, "its_metals": "In at 1.80 Å (4 O), Zn at 1.87 Å (4 O)", "Bader_charge_e": -0.42}], "moving_O's_metals": "Ga at 1.83 Å (4 O), Zn at 1.94 Å (4 O), Zn at 2.25 Å (4 O)", "atoms_within_3.5_Å_of_the_moving_O_xyz": "O 0.00 0.00 0.00; Ga -1.04 -1.25 -0.84; Zn 1.82 -0.51 -0.41; Zn -0.12 2.24 -0.24; H 1.46 1.67 0.59; Zn 0.43 -0.69 2.37; O -2.32 -0.02 -1.47; O 2.16 -1.01 1.59; O -2.47 0.34 1.63; O -2.15 -2.32 0.15; O 2.77 0.70 -1.46; Zn -1.44 1.23 -2.61; O -0.48 -2.35 -2.21; O 0.19 1.15 3.06; O 2.08 -2.43 -0.81; Ga -3.30 0.52 0.01; Ga -1.58 1.64 2.58; O -1.13 2.98 1.33", "imaginary_wavenumber_cm⁻¹": 109}, "end": {"hydrogen_is": "H on metal", "hydrogen": [{"nearest_O_Å": 2.325, "its_metals": "In at 1.78 Å (4 O), Zn at 1.96 Å (4 O)", "Bader_charge_e": -0.42}]}, "end_over_the_start_eV": {"r²SCAN": 0.43, "HSE06": 0.38, "DD-PBE0": 0.39, "HISS": 0.42, "HSE06, relaxed": 0.38}, "barrier_eV": {"r²SCAN": 0.77, "HSE06": 0.73, "DD-PBE0": 0.75, "HISS": 0.76, "HSE06, relaxed": 0.73}, "barrier's_range_across_methods": {"eV": 0.03, "percent_of_their_mean": 4}, "zero-point_change_eV": -0.01, "rates": {"100 °C": {"prefactor_THz": 3.6, "log10_of_the_rate_per_second": {"r²SCAN": 2.2, "HSE06": 2.6, "DD-PBE0": 2.5, "HISS": 2.3, "HSE06, relaxed": 2.6}, "range_in_decades": 0.4, "H's_rate_over_D's": 1.1}, "250 °C": {"prefactor_THz": 3.4, "log10_of_the_rate_per_second": {"r²SCAN": 5.2, "HSE06": 5.5, "DD-PBE0": 5.3, "HISS": 5.2, "HSE06, relaxed": 5.5}, "range_in_decades": 0.3, "H's_rate_over_D's": 1.1}, "400 °C": {"prefactor_THz": 3.3, "log10_of_the_rate_per_second": {"r²SCAN": 6.8, "HSE06": 7.0, "DD-PBE0": 6.9, "HISS": 6.8, "HSE06, relaxed": 7.0}, "range_in_decades": 0.2, "H's_rate_over_D's": 1.0}}}, {"hop": "H moves among the metals", "saddles_on_the_way": 1, "H_moves_Å": [2.11], "film's_change": {"furthest_move": "Zn by 0.60 Å", "move_over_0.5_Å": "1 Zn", "bonds_broken": "1 Zn–O"}, "saddle": {"its_unstable_mode_moves_most": "H", "hydrogen": [{"nearest_O_Å": 2.338, "its_metals": "Zn at 1.62 Å (4 O), Zn at 1.80 Å (3 O)", "Bader_charge_e": -0.43}], "atoms_within_3.5_Å_of_the_moving_H_xyz": "H 0.00 0.00 0.00; Zn -1.28 0.50 -0.85; Zn 1.36 -0.78 0.89; O -0.11 -0.95 2.14; O 0.28 1.47 -1.87; Ga -1.28 -1.83 1.08; O -2.49 -0.51 0.48; O 2.65 0.02 -0.27; Zn -0.96 2.32 1.20; O -0.75 -2.89 -0.35; O -1.74 2.59 -0.52; In 2.26 1.85 -1.31; O 1.62 -1.20 -2.57; Zn 0.32 -2.49 -2.13; Zn 0.58 0.25 -3.35; O 1.91 -2.72 0.93; O -2.60 0.59 -2.25", "imaginary_wavenumber_cm⁻¹": 400}, "end": {"hydrogen_is": "H on metal", "hydrogen": [{"nearest_O_Å": 2.471, "its_metals": "Zn at 1.70 Å (4 O), Zn at 1.86 Å (3 O), Zn at 2.18 Å (4 O)", "Bader_charge_e": -0.47}]}, "end_over_the_start_eV": {"r²SCAN": 0.65, "HSE06": 0.69, "DD-PBE0": 0.71, "HISS": 0.79, "HSE06, relaxed": 0.69}, "barrier_eV": {"r²SCAN": 0.85, "HSE06": 0.91, "DD-PBE0": 0.95, "HISS": 1.04, "HSE06, relaxed": 0.91}, "barrier's_range_across_methods": {"eV": 0.2, "percent_of_their_mean": 21}, "zero-point_change_eV": -0.06, "rates": {"100 °C": {"prefactor_THz": 93.0, "log10_of_the_rate_per_second": {"r²SCAN": 2.6, "HSE06": 1.6, "DD-PBE0": 1.2, "HISS": -0.1, "HSE06, relaxed": 1.7}, "range_in_decades": 2.7, "H's_rate_over_D's": 1.6}, "250 °C": {"prefactor_THz": 72.0, "log10_of_the_rate_per_second": {"r²SCAN": 5.7, "HSE06": 5.0, "DD-PBE0": 4.7, "HISS": 3.8, "HSE06, relaxed": 5.1}, "range_in_decades": 1.9, "H's_rate_over_D's": 1.5}, "400 °C": {"prefactor_THz": 64.0, "log10_of_the_rate_per_second": {"r²SCAN": 7.5, "HSE06": 7.0, "DD-PBE0": 6.7, "HISS": 6.0, "HSE06, relaxed": 7.0}, "range_in_decades": 1.5, "H's_rate_over_D's": 1.4}}}]}], "note_on_the_runs": "A run of rough relaxations has up to four, with the time of all and the steps of the longest.", "run_times": ["rough r²SCAN relaxations of a search, in our DFT code, 10 runs (155 atoms): 145 to 469 s each on 8 vCPUs (AMD EPYC).", "rough r²SCAN bands, with their saddles and descents, in our DFT code, 39 runs (155 atoms): 120 to 2,107 s each on 8 vCPUs (AMD EPYC).", "a rough r²SCAN saddle and its descents, in our DFT code, 2 runs (155 atoms): 303 to 407 s each on 4 vCPUs (AMD EPYC).", "r²SCAN saddle search and single point, in our DFT code, 7 runs (155 atoms): 238 to 303 s each on 8 vCPUs (AMD EPYC, AMD EPYC 9755).", "single points in HSE06, DD-PBE0, HISS, with the search for lower states, in our DFT code, 2 runs (155 atoms): 36 to 37 s each on one H100.", "HSE06 saddle search and single point, in our DFT code (155 atoms): 26 s on one H100.", "r²SCAN relaxation and single point, in our DFT code, 6 runs (155 atoms): 145 to 271 s each on 8 vCPUs (AMD EPYC, AMD EPYC 9755, Intel Xeon).", "HSE06 relaxation and single point, in our DFT code (155 atoms): 20 s on one H100.", "the whole cell's rough r²SCAN force constants, by finite differences, in our DFT code, 7 runs (155 atoms): 131 to 155 s each on one H200.", "the whole cell's rough r²SCAN force constants, by finite differences, in our DFT code, 4 runs (155 atoms): 145 to 158 s each on one H100.", "single points in HSE06, DD-PBE0, HISS, with the search for lower states, in our DFT code, 10 runs (155 atoms): 34 to 48 s each on one H200.", "HSE06 saddle search and single point, in our DFT code, 5 runs (155 atoms): 21 to 30 s each on one H200.", "HSE06 relaxation and single point, in our DFT code, 5 runs (155 atoms): 19 to 29 s each on one H200.", "single points in r²SCAN, HSE06, DD-PBE0, HISS, with the search for lower states, in our DFT code, 4 runs (155 atoms): 38 to 46 s each on one H100."]}